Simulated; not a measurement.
{"formula": "SrIrTeO6", "space_group": "P312", "property": "dielectric response", "method": {"name": "r²SCAN finite displacements for the vibrations and the Born charges, by forces and Berry phases, and HSE06 perturbation theory for the electronic permittivity, at 0 K, in its magnetic order and averaged over that order's domains", "program": "dft", "known_error": "In our tests of this method on magnetic insulators in which HSE06 gave a value, most of them with a U, the electronic permittivity was typically 5% from the measured one (12 crystals, whose mean errors reached 10%), and the static one typically 7% (15, many measured at room temperature, whose mean errors reached 21%), but no tested crystal had a moment on a 4d or 5d metal."}, "notes": ["Perturbation theory here doesn't take r²SCAN with spin, so the electronic permittivity is HSE06's, on the same structure.", "The indices and the reflectance, at normal incidence, hold well below the gap and above the vibrations, and the polarisability is by Clausius and Mossotti's relation. A single permittivity is a mean over directions, and the single index and the reflectance follow from the mean electronic permittivity. The principal indices are listed lowest first, and the birefringence is their spread.", "Tensors have x along a and y in the plane of a and b, and a Born tensor is that of the atom at its site's listed position, with a row for each direction of the field.", "The listed frequencies are harmonic, at Γ and transverse, with each degenerate set given once. Stability away from Γ wasn't calculated.", "The static permittivity is for a cell that keeps its shape, so it leaves out any part from a piezoelectric strain.", "The values leave out spin–orbit coupling.", "The remaining notes are on the crystal's structure and ground state.", "The magnetic orders were compared without spin–orbit coupling, which is strong on Ir, and can change which is lowest.", "r²SCAN can choose the wrong magnetic order, or give one to a crystal that really has none."], "caution": "Some of these results are doubtful; see the notes after them.", "structure": {"cell": {"a": 5.256, "c": 5.368}, "sites": [["Sr", "1a", 0, 0, 0], ["Ir", "1d", "1/3", "2/3", 0.5], ["Te", "1f", "2/3", "1/3", 0.5], ["O", "6l", 0.3753, 0.0071, 0.7008]], "relaxed_in": "r²SCAN", "starting_structure": "a calculated one, made by putting other elements into a structure from the Materials Project or the Crystallography Open Database and relaxing it with the learned potential PET-OMat"}, "values": {"static_permittivity": 9.44, "electronic_permittivity": 4.01, "ionic_permittivity": 5.43, "refractive_index": 2.0, "principal_refractive_indices": [1.719, 2.13, 2.13], "birefringence": 0.411, "reflectance_below_the_gap": 0.111, "electronic_polarisability_Å3_per_formula_unit": 15.3, "static_permittivity_tensor": [[10.9, 0, 0], [0, 10.9, 0], [0, 0, 6.6]], "electronic_permittivity_tensor": [[4.54, 0, 0], [0, 4.54, 0], [0, 0, 2.96]], "born_charges_e": [{"site": "Sr", "mean": 2.8, "tensor": [[2.49, 0, 0], [0, 2.49, 0], [0, 0, 3.41]]}, {"site": "Ir", "mean": 3.06, "tensor": [[3.71, 0, 0], [0, 3.71, 0], [0, 0, 1.76]]}, {"site": "Te", "mean": 4.7, "tensor": [[5.82, 0, 0], [0, 5.82, 0], [0, 0, 2.44]]}, {"site": "O", "mean": -1.76, "tensor": [[-1.48, 0.63, 0.53], [0.05, -2.52, -0.26], [0.5, -0.16, -1.27]]}], "infrared_active_frequencies_cm-1": [125, 137, 176, 225, 254, 291, 296, 477, 529, 553, 565, 612, 663], "permittivity_that_each_adds": [1.3, 0.88, 0.05, 0.15, 0.04, 0.23, 0.62, 1.81, 0.0, 0.04, 0.05, 0.25, 0.02], "other_optical_frequencies_cm-1": [297, 567, 676], "highest_polar_longitudinal_frequency_cm-1": 689}, "ground_state": {"method": "r²SCAN", "program": "dft", "energy_above_hull_meV_per_atom": 28, "magnetic_order": "antiferromagnetic", "kind_of_order_is_decided_in_this_method": false}, "notes_on_the_results": {"notes": ["Of the 5.43 that the ions add to the mean permittivity, 1.81 comes from the vibration at 477 cm⁻¹ (kinetic energy 89% O), 1.30 from that at 125 cm⁻¹ (82% Sr) and 0.88 from that at 137 cm⁻¹ (61% Sr, 22% Ir and 15% O). The polar vibrations' mean frequency, weighted by what each adds and taken over inverse squares, is 188 cm⁻¹.", "The lowest optical vibration's kinetic energy is 82% Sr, and the highest one's 100% O.", "Where the gap without exact exchange is narrow or closed, as it is here, HSE06's electronic permittivity can be far off.", "For comparison, the crystal was relaxed again and calculated wholly in PBEsol, with a U of 2.5 eV on Ir. Its volume there is 0.7% smaller. Its gap on the k-mesh is then 0.66 eV. That gives a mean electronic permittivity of 5.26 and a static one of 10.9, with the lowest vibration at 122 cm⁻¹. That relaxation, and any run in PBEsol with phonons or Berry phases, count in this record's times, but not in its values.", "The remaining notes are on the crystal's structure and ground state.", "The magnetic order is undecided, since the lowest states are too close to rank with confidence.", "A distortion to a lower symmetry strains the crystal by up to 1.5% and shifts atoms by up to 0.05 Å, which is averaged out in the structure that is given.", "Without a U, the gap in r²SCAN of a compound with moments on an open d shell can be several times too narrow."]}, "run_times": {"this_property": ["r²SCAN finite-difference Γ-point phonons with their ground state (18 atoms, 147 k-points, spin-polarised): 8.9 min on 16 vCPUs (AMD EPYC).", "r²SCAN single point with Berry-phase polarisation, 28 runs (18 atoms, 196 k-points, spin-polarised): 16 to 49 s each on 16 vCPUs (AMD EPYC), summing to 19 min.", "HSE06 single point (18 atoms, 30 k-points, spin-polarised): 49 s on 16 vCPUs (AMD EPYC).", "HSE06 DFPT permittivity and Born charges with their ground state (18 atoms, 30 k-points, further k-points of its own for the field's response, spin-polarised): 4.1 min on 32 vCPUs (AMD EPYC).", "PBEsol+U single point, 4 runs (18 atoms, spin-polarised): from 12 s to 21 s (both of those: 24 k-points, light settings) on 4 vCPUs, summing to 71 s.", "PBEsol+U single point (18 atoms, 192 k-points, spin-polarised): 28 s on 16 vCPUs (AMD EPYC).", "PBEsol+U search for the lowest filling of the orbitals, 2 runs (18 atoms, 12 k-points, spin-polarised, light settings): 8 to 37 s each on 4 vCPUs.", "PBEsol+U relaxation, 2 runs (18 atoms, spin-polarised): 21 s (168 k-points, 2 steps) and 25 s (75 k-points, 10 steps) on 16 vCPUs (AMD EPYC).", "PBEsol+U single point with band energies, 2 runs (18 atoms, 168 k-points, spin-polarised): 19 s (bands at 10 k-points) and 44 s (bands at 150 k-points) on 16 vCPUs (AMD EPYC).", "PBEsol+U DFPT Γ-point phonons, permittivity and Born charges with their ground state (18 atoms, 168 k-points, further k-points of its own for the field's response, spin-polarised): 4.0 min on 16 vCPUs (AMD EPYC).", "Together these used 12 vCPU-hours."]}}